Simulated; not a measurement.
{"formula": "Sc4C3", "space_group": "I-43d", "property": "elastic stiffness", "method": {"name": "r²SCAN, from the stresses under strains of about 1% with the atoms relaxed, at 0 K", "program": "dft", "known_error": "In our tests of r²SCAN on semiconductors and insulators without moments, the bulk modulus was typically 6% from the measured one (167 crystals), and the shear modulus 4%, mostly too high (57)."}, "notes": ["The constants are the independent ones, in Voigt's notation.", "The first three moduli are a polycrystal's, as Hill's means of Reuss's and Voigt's bounds, and they give the sound speeds and the Debye temperature. The hydrostatic bulk modulus is a single crystal's, in the limit of zero pressure. The minimum conductivity is Cahill's estimate of what vibrations alone would carry in the same solid fully disordered, at high temperature, and isn't the crystal's.", "An elastically stable crystal can still have unstable vibrations.", "The remaining notes are on the crystal's structure and ground state.", "In an intermetallic compound, boride, carbide or silicide of a transition metal, the gap in r²SCAN can be too wide as well as too narrow."], "values": {"bulk_modulus_GPa": 118, "shear_modulus_GPa": 70.3, "young_modulus_GPa": 176, "poisson_ratio": 0.25, "elastically_stable": true, "elastic_constants_GPa": {"C11": 223, "C12": 66.4, "C44": 65.5}, "density_g_per_cm3": 3.84, "hydrostatic_bulk_modulus_GPa": 118, "bulk_modulus_bounds_GPa": [118, 118], "shear_modulus_bounds_GPa": [70.0, 70.5], "universal_anisotropy_index": 0.04, "bulk_over_shear_modulus": 1.69, "young_moduli_along_x_y_z_GPa": [192, 192, 192], "linear_compressibilities_along_x_y_z_per_TPa": [2.81, 2.81, 2.81], "longitudinal_sound_speed_km_per_s": 7.44, "transverse_sound_speed_km_per_s": 4.28, "mean_sound_speed_km_per_s": 4.75, "debye_temperature_K": 596, "minimum_lattice_thermal_conductivity_W_per_m_K": 1.6}, "measured": ["Measured: bulk modulus 157 GPa."], "structure": {"cell": {"a": 7.203}, "sites": [["Sc", "16c", 0.0491, 0.0491, 0.0491], ["C", "12a", 0.375, 0, 0.25]], "relaxed_in": "r²SCAN", "starting_structure": "a calculated one from the Materials Project"}, "ground_state": {"method": "r²SCAN", "program": "dft", "energy_above_hull_meV_per_atom": 0, "magnetic_order": "none"}, "run_times": {"this_property": ["r²SCAN relaxation in a fixed cell for the elastic constants, 3 runs (14 atoms, 7×7×7 k-mesh): from 7 s (1 step) to 71 s (6 steps) on 16 vCPUs, summing to 1.9 min.", "r²SCAN single point for the elastic constants (14 atoms, 7×7×7 k-mesh): 5 s on 4 vCPUs (AMD EPYC).", "Together these used 30 vCPU-minutes."]}}